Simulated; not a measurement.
{"formula": "YbCuAl", "space_group": "P-62m", "property": "optical response and colour of a metal", "method": {"name": "r²SCAN", "program": "dft", "known_error": "In our tests on 21 metals, its reflectance near 633 nm missed the measured one by 4 percentage points in the median, but by 19 to 28 in copper, TiN and AuAl₂, and in an earlier test by 38 in VN."}, "notes": ["The spectrum is that of independent particles, without local fields or spin–orbit coupling. The free electrons' damping isn't calculated, but taken as 0.1 eV. The transitions between bands are smeared by 0.1 eV, and their lifetimes, which would smooth peaks and dips, are left out.", "A reflectance is a flat surface's at normal incidence, and the colour is that of its mirror reflection in daylight. They and ε are means over polarisations. The film is free-standing and has that mean ε, and the sunlight is AM1.5G. The sphere is far smaller than the wavelength, and a value for a range is a mean over photon energy. The dip is the lowest clear local minimum from 390 to 750 nm, and its place is only rough.", "r²SCAN puts the filled d bands of Cu too high, so any transitions from them begin too low, in a true metal by some tenths of an eV. Correlation, which makes the electrons of a narrow f band heavier, is left out, so the real plasma energies are probably lower. r²SCAN misplaces the f levels of Yb, so the transitions from or to them are unreliable.", "The lowest plasmon is taken as the first energy at which ε₁ rises through zero with an ε₂ under 2, or under 5 if that zero is sharp. The strongest peak of energy loss can lie far higher. Over 8 eV ε₁ often grazes zero, so the plasmon can be many eV wide, and another zero could have counted. Its energy hasn't been tested against measurement.", "The remaining notes are on the crystal's structure and ground state.", "r²SCAN binds trivalent Yb too weakly, by about 0.6 eV for each Yb atom beyond its usual error, and divalent YbCl₂ by 0.4, in our tests against measurement. It also puts Yb's filled 4f levels too high, which narrows the gap of a compound of divalent Yb or closes it."], "caution": "The crystal's structure or ground state is in some doubt; see the notes after the results.", "values": {"unscreened_plasma_energy_of_free_electrons_eV": 3.63, "least_unscreened_plasma_energy_over_polarisations_eV": 3.3, "polarisation_of_plasmon_and_onset": "along c", "lowest_plasmon_eV": 14.16, "interband_onset_eV": null, "reflectance_percent": {"450 nm": 52, "550 nm": 54, "633 nm": 60, "650 nm": 60}, "permittivity_at_633_nm": {"ε1": -6.7, "ε2": 16}, "dip_in_reflectance": {"wavelength_nm": 420, "reflectance_percent": 46}, "interband_ε2": {"0.5 eV": 81, "0.75 eV": 76, "1 eV": 41, "1.25 eV": 25, "1.5 eV": 19, "2 eV": 15, "3 eV": 11, "5 eV": 4.8}, "plasmonic_quality_−ε1/ε2_at_633_nm": 0.42, "colour_CIELAB": {"L*": 79, "a*": 2, "b*": 4, "C*": 5}, "sunlight_absorbed_by_an_opaque_piece_percent": 36, "daylight_through_a_10_nm_film_percent": 31, "width_of_hyperbolic_range_eV": 0.0, "absorption_of_a_small_sphere_in_water_um2_per_um3": {"400 to 700 nm": 21, "700 to 1350 nm": 5.3}, "mean_interband_ε2_from_800_to_2500_nm": 46}, "structure": {"cell": {"a": 6.935, "c": 4.038}, "sites": [["Yb", "3f", 0.4176, 0, 0], ["Cu", "1a", 0, 0, 0], ["Cu", "2d", "1/3", "2/3", 0.5], ["Al", "3g", 0.767, 0, 0.5]], "relaxed_in": "r²SCAN", "starting_structure": "a calculated one from the Materials Project"}, "ground_state": {"method": "r²SCAN", "program": "dft", "energy_above_hull_meV_per_atom": 1, "magnetic_order": "none"}, "notes_on_the_results": {"notes": ["The free electrons' plasma energy is 3.63 eV (3.3 across c and 4.2 along c). The plasmon is given for light polarised along c, where the crystal conducts best. That polarisation's ε₁ first rises through zero at 2.99 eV, but with an ε₂ of 7.6 that is too damped to count as a plasmon. The lowest zero that is sharp, or has little loss, is the plasmon at 14.16 eV.", "For light polarised along c, the ε₂ of the transitions between bands is already over 1 at 0.3 eV, the lowest energy that is looked at, so no onset is given. A clear window, in which it stays under 1 just above the plasmon, is looked for only where the plasmon lies under 5 eV.", "The absorption of a small sphere of it in water has no strong, clear peak between 0.5 and 5 eV, but rises to 113 μm² per μm³ by 5 eV. The sphere's plasmon needs ε₁ near −3.5 and a small ε₂.", "From 2.99 eV to 3.30 eV, ε₁ is negative for one polarisation and positive for another, and that is the widest of several such stretches. But to count as hyperbolic it has to be larger in size than ε₂ in both, and no such range is 0.05 eV wide. Within that stretch it comes nearest at 3.12 eV, where ε is −4.5 + 13i across c and 0.97 + 8.9i along c.", "The remaining notes are on the crystal's structure and ground state.", "Spin–orbit coupling takes the ground state's density of states at the Fermi level from 0.98 to 1.75 per eV per atom. So large a change may come from a sharp peak, and is then unreliable."]}, "run_times": {"this_property": ["r²SCAN single point with independent-particle optics (9 atoms, 539 k-points, 65 empty bands): 28 min on 4 vCPUs (AMD EPYC)."]}}